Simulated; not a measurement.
{"formula": "La3Pd13B2", "space_group": "P6/mmm", "property": "optical response and colour of a metal", "method": {"name": "r²SCAN", "program": "dft", "known_error": "In our tests on 21 metals, its reflectance near 633 nm missed the measured one by 4 percentage points in the median, but by 19 to 28 in copper, TiN and AuAl₂, and in an earlier test by 38 in VN."}, "notes": ["The spectrum is that of independent particles, without local fields or spin–orbit coupling. The free electrons' damping isn't calculated, but taken as 0.1 eV. The transitions between bands are smeared by 0.1 eV, and their lifetimes, which would smooth peaks and dips, are left out.", "A reflectance is a flat surface's at normal incidence, and the colour is that of its mirror reflection in daylight. They and ε are means over polarisations. The film is free-standing and has that mean ε, and the sunlight is AM1.5G. The sphere is far smaller than the wavelength, and a value for a range is a mean over photon energy.", "r²SCAN misplaces the f levels of La, so the transitions from or to them are unreliable.", "The lowest plasmon is taken as the first energy at which ε₁ rises through zero with an ε₂ under 2, or under 5 if that zero is sharp. The strongest peak of energy loss can lie far higher. Over 8 eV ε₁ often grazes zero, so the plasmon can be many eV wide, and another zero could have counted. Its energy hasn't been tested against measurement."], "values": {"unscreened_plasma_energy_of_free_electrons_eV": 3.1, "polarisation_of_plasmon_and_onset": "none, as they are those of the mean ε", "lowest_plasmon_eV": 21.45, "interband_onset_eV": null, "reflectance_percent": {"450 nm": 54, "550 nm": 55, "633 nm": 55, "650 nm": 55}, "permittivity_at_633_nm": {"ε1": -0.51, "ε2": 19}, "interband_ε2": {"0.5 eV": 64, "0.75 eV": 53, "1 eV": 42, "1.25 eV": 27, "1.5 eV": 25, "2 eV": 19, "3 eV": 12, "5 eV": 7.4}, "plasmonic_quality_−ε1/ε2_at_633_nm": 0.03, "colour_CIELAB": {"L*": 79, "a*": -1, "b*": 0, "C*": 1}, "sunlight_absorbed_by_an_opaque_piece_percent": 42, "daylight_through_a_10_nm_film_percent": 24, "width_of_hyperbolic_range_eV": 0.0, "absorption_of_a_small_sphere_in_water_um2_per_um3": {"400 to 700 nm": 16, "700 to 1350 nm": 5.0}, "mean_interband_ε2_from_800_to_2500_nm": 40}, "structure": {"cell": {"a": 5.436, "c": 12.121}, "sites": [["La", "1a", 0, 0, 0], ["La", "2e", 0, 0, 0.3345], ["Pd", "3g", 0.5, 0, 0.5], ["Pd", "4h", "1/3", "2/3", 0.3142], ["Pd", "6i", 0.5, 0, 0.1241], ["B", "2c", "1/3", "2/3", 0]], "relaxed_in": "r²SCAN", "starting_structure": "a guess, made by putting other elements into another crystal's structure, and relaxing or resizing it with learned potentials"}, "ground_state": {"method": "r²SCAN", "program": "dft", "energy_above_hull_meV_per_atom": 0, "magnetic_order": "none"}, "notes_on_the_results": {"notes": ["The free electrons' plasma energy is 3.10 eV (3.1 across c and 3.2 along c). The mean ε₁ first rises through zero at 0.63 eV, but with an ε₂ of 58 that is too damped to count as a plasmon. The lowest zero that is sharp, or has little loss, is the plasmon at 21.45 eV.", "The mean ε₂ of the transitions between bands is already over 1 at 0.3 eV, the lowest energy that is looked at, so no onset is given. A clear window, in which it stays under 1 just above the plasmon, is looked for only where the plasmon lies under 5 eV.", "At 633 nm, by axis, ε is 3.9 + 19i across c and −9.3 + 20i along c. Depending on the polarisation, it reflects 50% across c and 64% along c, a contrast of 14 points.", "The absorption of a small sphere of it in water has no strong, clear peak between 0.5 and 5 eV, but rises to 67 μm² per μm³ by 5 eV. The sphere's plasmon needs ε₁ near −3.5 and a small ε₂.", "From 1.27 eV to 2.57 eV, ε₁ is negative for one polarisation and positive for another, and that is the widest of several such stretches. But to count as hyperbolic it has to be larger in size than ε₂ in both, and no such range is 0.05 eV wide. Within that stretch it comes nearest at 2.16 eV, where ε is 4.7 + 19i across c and −8.6 + 18i along c."]}, "run_times": {"this_property": ["r²SCAN single point with independent-particle optics (18 atoms, 256 k-points, 331 bands, k·p interpolation between the k-points): 6.5 min on 4 vCPUs (AMD EPYC)."]}}